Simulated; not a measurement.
{"formula": "SrAl2TeO6", "space_group": "C2/c", "property": "band gap under pressure", "method": {"name": "r²SCAN, from cells of slightly less and more volume with the shape and atoms relaxed, at 0 K", "program": "dft", "known_error": "In our tests of r²SCAN on nine mostly stiff crystals without moments, the gap's dE/d ln V was on average 1.0 eV from the measured one and its dE/dP 7 meV per GPa, though a soft crystal's error per GPa can be many times that."}, "notes": ["The slopes leave out spin–orbit coupling, which can change them.", "The remaining notes are on the crystal's structure and ground state.", "The gap in r²SCAN is typically 20 to 30% too narrow, by our tests."], "caution": "Some of these results are doubtful; see the notes after them.", "structure": {"cell": {"a": 10.398, "b": 9.767, "c": 5.727, "beta": 106.48}, "sites": [["Sr", "4e", 0, 0.158, 0.25], ["Al", "8f", 0.2162, 0.0935, 0.7994], ["Te", "4e", 0, 0.6308, 0.25], ["O", "8f", 0.115, 0.2388, 0.6688], ["O", "8f", 0.1169, 0.3524, 0.1063], ["O", "8f", 0.1682, 0.0147, 0.0392]], "relaxed_in": "r²SCAN", "starting_structure": "a calculated one from the Alexandria database"}, "values": {"gap_slope_with_pressure_meV_per_GPa": 10.6, "gap_slope_with_log_volume_eV": -0.75, "least_direct_gap_slope_with_log_volume_eV": -0.78, "hydrostatic_bulk_modulus_GPa": 70.9}, "ground_state": {"method": "r²SCAN", "program": "dft", "energy_above_hull_meV_per_atom": 50, "band_gap_eV": 3.81, "band_gap_with_spin_orbit_eV": 3.78, "magnetic_order": "none"}, "notes_on_the_results": {"notes": ["With 2% less and more volume (steps of 0.02 in ln V), and the shape and atoms relaxed, the pressure changes by +1.52 and −1.31 GPa, which is a bulk modulus of 70.9 GPa. Each 1% of volume changes a by 0.30%, b by 0.51% and c by 0.25%, and the angles too.", "The r²SCAN gap changes by +16 meV when squeezed and by −14 meV when stretched, so dE/d ln V is −0.75 eV and dE/dP is 10.6 meV per GPa.", "The least direct gap changes by +17 meV when squeezed and by −15 meV when stretched, so its dE/d ln V is −0.78 eV and its dE/dP is 11.0 meV per GPa.", "A slope of under 1 eV in the volume is within the method's error, so even its sign is unsure."]}, "run_times": {"this_property": ["r²SCAN relaxation in a fixed cell, 9 runs (20 atoms, 144 k-points): from 15 s (4 steps) to 25 s (6 steps) on 16 vCPUs (AMD EPYC), summing to 3.0 min.", "r²SCAN single point with band energies, 3 runs (20 atoms, 36 k-points, bands at 64 k-points): 8 to 13 s each on 16 vCPUs (AMD EPYC), summing to 30 s.", "Together these used 56 vCPU-minutes."]}}